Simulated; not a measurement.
{"material": "amorphous Ta₆₀Nb₃₀Y₁₀ oxide", "nominal_atomic_percent": {"Nb": 8.82, "O": 70.59, "Ta": 17.65, "Y": 2.94}, "how_its_cells_were_made": "The learned potential PET-MAD-S 1.6 cooled 6 melts of about 102 atoms (starting temperature 4300 to 4500 K) at 96 to 99 K/ps, with its pressure corrected to DFT's, to 45% of their starting temperature, and then to 300 K in a few ps. VASP, in r²SCAN+rVV10 without spin, then relaxed each glass's atoms and volume at 0 K. Springs kept the hot anions from pairing. So fast a quench leaves more disorder than a real glass has, and the composition may really crystallise or unmix.", "cells": 6, "density": {"method": "The volume that VASP's r²SCAN+rVV10 gave after the learned potential's quench.", "known_error": "It was 4% from the measured density (root mean square) in 45 oxide glasses and dense films.", "g_per_cm3": 6.28}, "thermal_conductivity": {"method": "Calculated by the harmonic theory of Allen and Feldman, in r²SCAN+rVV10 without spin, by our plane-wave PAW DFT code. That relaxed each cell's atoms again at its volume, to 0.003 eV/Å, and found its force constants by perturbation theory, at 500 eV and Γ. They were interpolated to 4×4×4 wavevectors, with the long-ranged forces of the Born charges. A mode's diffusivity sums its couplings to the others by the heat flux, and we gave that sum's delta function a Gaussian's standard deviation of 1 to 1.1 meV, which is four spacings of the lower half of the modes. The modes have Bose–Einstein statistics, and the structure is frozen at every temperature. Anharmonicity, the long free paths of sound waves, any electrons' heat and a film's interfaces are left out.", "known_error": "It usually reads low, and it failed its check on films. For about 55 bulk oxide glasses at room temperature, it gave a median 0.8 of the measured value, and 0.65 to 1.1 for eight in ten. About a quarter of those were measured as diffusivities, which we multiplied by our own heat capacities. For 19 oxide and nitride films the median was 0.8 too, but that range was 0.5 to 1.6, and it predicted the changes between one laboratory's films no better than assuming none. In–Zn and In–Ga–Zn oxides read 0.45 to 0.75, and no oxide of Hf or Zr could be checked. Other temperatures are nearly unchecked, and the cold values can be much lower still, as Si₃N₄'s was at 100 K.", "numerical_tests": "In tests on three to fourteen oxide cells each, other k-points, a higher cutoff or HSE06 moved the value at 300 K by under 2%. Twice the atoms moved Al₂O₃'s by 2%, and SiO₂'s by −1 ± 8%. VASP's force constants, with our own sum, agreed within 3% in two cells.", "at_300_k_w_per_m_k": 0.666, "its_standard_error_over_the_cells": 0.02, "by_cell_at_300_k_w_per_m_k": {"1": 0.677, "2": 0.59, "3": 0.737, "4": 0.666, "5": 0.65, "6": 0.677}, "thermal_diffusivity_at_300_k_mm2_per_s": 0.309, "by_temperature_w_per_m_k": {"100 K": 0.351, "150 K": 0.472, "200 K": 0.558, "250 K": 0.62, "300 K": 0.666, "400 K": 0.727, "500 K": 0.762, "600 K": 0.784}}, "minimum_thermal_conductivity": {"method": "Cahill and Pohl's formula, for comparison, with the speeds of sound from Voigt's averages of VASP's r²SCAN+rVV10 elastic constants. For those a learned potential proposed how the ions follow a strain.", "known_error": "For about 75 oxides and nitrides, the value at 300 K was a median 1.0 times the measured one, and 0.7 to 1.6 for eight in ten. Such cells' Young's moduli average about a fifth under the measured ones, so the speeds are probably a tenth low.", "longitudinal_and_transverse_speeds_km_per_s": [3.99, 2.17], "at_300_k_w_per_m_k": 0.74, "at_high_temperature_w_per_m_k": 0.79}, "thermodynamics": {"method": "Our harmonic sums over the same r²SCAN+rVV10 modes of our DFT code, at constant volume.", "known_error": "They weren't checked against measurements. They leave out anharmonicity, expansion, the glass transition and the configurational entropy.", "heat_capacity_j_per_g_k": {"100 K": 0.149, "150 K": 0.219, "200 K": 0.272, "250 K": 0.313, "300 K": 0.343, "400 K": 0.383, "500 K": 0.407, "600 K": 0.421}, "vibrational_entropy_at_300_k_j_per_k_and_mole_of_atoms": 20.4, "zero_point_energy_mev_per_atom": 70.8}, "vibrations": {"method": "Our sums over the same harmonic r²SCAN+rVV10 modes and Allen–Feldman diffusivities of our DFT code, with the cells pooled. A participation ratio is 1 where all atoms share a mode's energy equally.", "known_error": "They weren't checked against measurements. In four cells of various glasses, VASP's wavenumbers agreed within about 5 cm⁻¹ (root mean square). So small a cell describes the lowest band poorly, and overstates a localised mode's participation ratio.", "columns": ["per cent of the modes", "their mean diffusivity in mm²/s", "per cent of the conductivity at 300 K", "their mean participation ratio at Γ", "per cent of the infrared intensity at Γ, by the Born charges of every cell"], "by_wavenumber_per_cm": {"0 to 100": [10.8, 0.512, 23.8, 0.26, 0.8], "100 to 200": [17.7, 0.338, 24.9, 0.36, 5.2], "200 to 300": [17.4, 0.293, 19.7, 0.4, 13.1], "300 to 400": [14.1, 0.264, 12.9, 0.35, 14.1], "400 to 500": [11.6, 0.196, 6.9, 0.26, 12.3], "500 to 600": [7.4, 0.201, 3.7, 0.18, 17.2], "600 to 700": [8.3, 0.233, 4.0, 0.21, 20.9], "700 to 800": [4.3, 0.24, 1.7, 0.19, 10.3], "800 to 900": [4.3, 0.305, 1.7, 0.2, 3.7], "900 to 1000": [3.9, 0.187, 0.7, 0.14, 2.4], "1000 to 1100": [0.3, 0.028, 0.0, 0.08, 0.1]}}, "dielectric_response": {"method": "Perturbation theory in r²SCAN+rVV10 by our DFT code, on a shifted 2×2×2 mesh, with the ions' part from the harmonic modes at Γ. One soft mode can dominate that part in a cell, so these are medians over every cell.", "known_error": "These weren't themselves checked against measurements. In 356 oxide cells both constants were a median 2% above those of a method in VASP, whose static constant erred by about 25% against measured oxides. That one was 1.6 to 1.8 times too high for five of nine films with much La or Zr, and only 0.4 to 0.6 of the four highest measured constants, those of Nb₂O₅, SrTa₂O₆, LaLuO₃ and a bismuth borate.", "electronic_dielectric_constant": 4.26, "static_dielectric_constant": 20.9, "mean_born_charges_e": {"Nb": 5.95, "O": -2.45, "Ta": 6.19, "Y": 4.26}}, "run_times": ["r²SCAN+rVV10 relaxation, perturbation theory with a field and Allen–Feldman sums in our DFT code, 6 runs (102 atoms): 567 to 814 s each on 16 vCPUs (AMD EPYC, Intel Xeon)."]}